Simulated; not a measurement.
{"material": "Hf0.5Zr0.5O2 with Tm on 12.5% of the cation sites and compensating vacancies on 3.12% of the O sites, stress-free", "wanted": "its permittivity, stiffness and piezoelectric constants", "series": ["Hf0.5Zr0.5O2 with 4 X on cation sites and 2 anion vacancies, in a cell of 32 formula units, stress-free: the element X changes", "Hf0.5Zr0.5O2 with 2n Tm on cation sites and n anion vacancies, in a cell of 32 formula units, stress-free: the number n changes", "Fluorite oxides with 4 Tm on cation sites and 2 anion vacancies, in a cell of 32 formula units, stress-free: the host changes"], "method": "Plane-wave PAW DFT in our DFT code, at 0 K, in a neutral periodic cell of 32 formula units, Hf14Zr14Tm4O62, with a smooth cutoff centred at 570 eV (510 in HSE06). Structures were searched with the learned potential PET-MAD, and relaxed on the forces of r²SCAN+rVV10. The cations are in one fixed quasi-random arrangement. Vacancies and guest anions are on the lowest sites that a search of each stress-free phase found. The search for the tetragonal phase leans against forms in which Hf and Zr lose their eighth bond, so such a form can lie lower. The cell's edges are relaxed and its angles held, but for the monoclinic one. The 4f shell of Tm is held in the core. Values in r²SCAN, PBEsol, LDA and HSE06 are each relaxed again in that functional, on its own lattice. Gaps are between the last filled and the first empty level on four k-points that include Γ, after a search for lower electronic states. Optical permittivities and Born charges are by perturbation theory, on k-points that our DFT code refines. The ions' harmonic response, the stiffness and the Berry phases are by finite differences on the k-point (¼, ¼, ¼), and in HSE06 on those four points.", "definitions": "Permittivities are relative and at fixed strain, stiffnesses are at fixed field, and piezoelectric constants are the proper ones. All are those of one domain, with no part from moving walls, hopping defects or a change of phase. Axes 1, 2 and 3 are x, y and z, which lie along or near each cell's a, b and c. In the polar phase a is the long axis, and c points along the polarisation as counted from the fluorite structure. The tetragonal phase has a cell like the fluorite's, and its fourfold axis is that of its largest shift, which is usually a. d33f is along c, with the plane across it clamped. A mean is a third of the trace. The effective polar frequency is that at which one vibration with all the Born charges' strength would give the ions' part of the permittivity. The shifts are means along axis 3, for a field or a strain along it, and linearity is tested only there. Coordinations are Hoppe's effective ones.", "known_errors": ["Mean errors of r²SCAN+rVV10 against measurements at room temperature, with marks that were set beforehand: monoclinic and polar fluorites' static permittivity, 17% on 4 values (mark 25%); bulk yttria-stabilised zirconia's static permittivity, 21% on 4 values (mark 20%) and 44% on 1 change with doping, which misses; doped tetragonal and cubic films' static permittivity, 41% on 6 values (mark 25%), which misses; yttria-stabilised zirconia's optical permittivity, 9% on 1 value (mark 10%).", "For HfO2 and its alloys alone, the sizes were off by these amounts: static permittivity −31 to +145% (8 values).", "For ZrO2 and its alloys alone, the sizes were off by these amounts: static permittivity −11 to +27% (6 values); optical permittivity +9% (1 value).", "Laboratories differ by up to about half on these permittivities. Stiffnesses, piezoelectric constants, strained films and uncompensated vacancies weren't checked against measurements.", "Against denser k-meshes, in one or two doped cells, the semilocal permittivities, stiffnesses and e33 moved by 0.2% at most, and the shears' e by under 2%, but the one k-point splits tetragonal HfO2's two equal principal values by up to 6%.", "In 16 polar cells VASP, along our DFT code's patterns of shifts, differed on average by 2.9% in the ions' part of ε33, 3.7% in e33 and 0.6% in C33.", "In 3 doped hafnias, the standard deviation between two or three quasi-random arrangements was 0 to 2% in the monoclinic phase's mean static permittivity, 1 to 5% in the polar one's, 18 to 39% in the tetragonal one's and 7 to 43% in e33.", "In 5 doped zirconias, the standard deviation between two or three quasi-random arrangements was 0 to 1% in the monoclinic phase's mean static permittivity, 1 to 10% in the polar one's, 2 to 7% in the tetragonal one's and 3 to 32% in e33."], "doubts": ["Some of these results are doubtful; see the notes after them."], "phases": {"polar orthorhombic (Pca2₁)": {"mean_static_permittivity": {"r²SCAN+rVV10": 24.1, "r²SCAN": 24.6, "PBEsol": 25.7, "LDA": 24.9, "HSE06": 24.0}, "static_permittivity_11_22_33": {"r²SCAN+rVV10": [20.2, 23.9, 28.1], "r²SCAN": [20.6, 24.7, 28.5], "PBEsol": [21.5, 25.8, 29.7], "LDA": [20.8, 24.8, 29.2], "HSE06": [20.0, 23.7, 28.2]}, "mean_optical_permittivity": {"r²SCAN+rVV10": 4.74, "r²SCAN": 4.71, "PBEsol": 5.15, "LDA": 5.16, "HSE06": 4.41}, "e33_C_per_m2": {"r²SCAN+rVV10": -0.69, "r²SCAN": -0.52, "PBEsol": -0.59, "LDA": -0.74, "HSE06": -0.42}, "e31_C_per_m2": {"r²SCAN+rVV10": 0.09, "r²SCAN": -0.17, "PBEsol": 0.24, "LDA": 0.67, "HSE06": -0.13}, "e32_C_per_m2": {"r²SCAN+rVV10": -1.13, "r²SCAN": -1.06, "PBEsol": -1.01, "LDA": -1.04, "HSE06": -0.97}, "e15_C_per_m2": {"r²SCAN+rVV10": 0.23, "r²SCAN": 0.17, "PBEsol": 0.25, "LDA": 0.31, "HSE06": 0.17}, "e24_C_per_m2": {"r²SCAN+rVV10": 0.76, "r²SCAN": 0.72, "PBEsol": 0.79, "LDA": 0.95, "HSE06": 0.66}, "d33_pm_per_V": {"r²SCAN+rVV10": -1.2, "r²SCAN": -0.5, "PBEsol": -1.2, "LDA": -1.9, "HSE06": -0.3}, "d31_pm_per_V": {"r²SCAN+rVV10": 2.6, "r²SCAN": 1.5, "PBEsol": 3.2, "LDA": 4.8, "HSE06": 1.5}, "d32_pm_per_V": {"r²SCAN+rVV10": -3.5, "r²SCAN": -3.2, "PBEsol": -3.6, "LDA": -3.9, "HSE06": -2.9}, "d15_pm_per_V": {"r²SCAN+rVV10": 3.8, "r²SCAN": 3.0, "PBEsol": 4.5, "LDA": 5.0, "HSE06": 3.2}, "d24_pm_per_V": {"r²SCAN+rVV10": 10.3, "r²SCAN": 9.8, "PBEsol": 11.6, "LDA": 14.7, "HSE06": 8.8}, "d33f_pm_per_V": {"r²SCAN+rVV10": -1.63, "r²SCAN": -1.18, "PBEsol": -1.41, "LDA": -1.72, "HSE06": -0.86}, "C11_C22_C33_GPa": {"r²SCAN+rVV10": [343, 386, 390], "r²SCAN": [328, 382, 387], "PBEsol": [326, 371, 375], "LDA": [355, 397, 399], "HSE06": [320, 389, 393]}, "C23_C13_C12_GPa": {"r²SCAN+rVV10": [134, 118, 149], "r²SCAN": [131, 109, 139], "PBEsol": [131, 115, 142], "LDA": [143, 133, 161], "HSE06": [131, 102, 134]}, "C44_C55_C66_GPa": {"r²SCAN+rVV10": [74, 64, 100], "r²SCAN": [74, 59, 98], "PBEsol": [69, 59, 94], "LDA": [68, 68, 97], "HSE06": [75, 58, 97]}, "Hill_bulk_and_shear_moduli_GPa": {"r²SCAN+rVV10": [213, 92], "r²SCAN": [205, 90], "PBEsol": [204, 86], "LDA": [225, 91], "HSE06": [202, 91]}, "gap_eV": {"r²SCAN+rVV10": 4.19, "r²SCAN": 4.23, "PBEsol": 3.75, "LDA": 3.75, "HSE06": 5.37}, "lattice_constants_A": {"r²SCAN+rVV10": [5.249, 5.073, 5.119], "r²SCAN": [5.266, 5.084, 5.132], "PBEsol": [5.24, 5.067, 5.111], "LDA": [5.189, 5.03, 5.07], "HSE06": [5.259, 5.08, 5.127]}, "what_explains_them_in_r²SCAN+rVV10": {"volume_per_cation_site_A3": 34.07, "density_g_per_cm3": 8.291, "by_element": {"Tm": {"coordination": 6.7, "bond_A": 2.269, "bader_charge_e": 2.21, "mean_born_charge_e": 3.9, "shift_against_O_pm_per_MV_per_cm": 1.1, "shift_against_O_pm_per_percent_of_strain": -1.01}, "Hf": {"coordination": 6.5, "bond_A": 2.121, "bader_charge_e": 2.72, "mean_born_charge_e": 5.16, "shift_against_O_pm_per_MV_per_cm": 1.05, "shift_against_O_pm_per_percent_of_strain": -0.61}, "Zr": {"coordination": 6.6, "bond_A": 2.142, "bader_charge_e": 2.68, "mean_born_charge_e": 5.28, "shift_against_O_pm_per_MV_per_cm": 1.04, "shift_against_O_pm_per_percent_of_strain": -0.58}, "O": {"coordination": 3.4, "bond_A": 2.143, "bader_charge_e": -1.36, "mean_born_charge_e": -2.61}}, "largest_shear_stress_that_the_held_shape_leaves_GPa": 0.8, "anions'_mean_polar_shift_A": 0.235, "vacancies'_and_guest_anions'_sites": [{"what": "anion vacancy", "bonded_sites": ["Hf", "Tm", "Zr"], "nearest_dopant_A": 2.0, "nearest_vacancy_A": 5.8}, {"what": "anion vacancy", "bonded_sites": ["Hf", "Hf", "Zr"], "nearest_dopant_A": 3.5, "nearest_vacancy_A": 5.8}], "effective_polar_frequency_per_cm": 287, "ions'_part_of_the_permittivity_33": {"linear": 23.4, "between fields of ±1 MV/cm": 23.4}, "with_the_ions_clamped": {"e33_C_per_m2": 0.5, "C33_GPa": 426}, "ions'_part_of_e33_C_per_m2": {"linear": -1.19, "between strains of ±0.5%": -1.2}}}, "tetragonal (P4₂/nmc)": {"mean_static_permittivity": {"r²SCAN+rVV10": 32.0, "r²SCAN": 40.8, "PBEsol": 33.7, "LDA": 30.7, "HSE06": 31.8}, "static_permittivity's_principal_values": {"r²SCAN+rVV10": [22.7, 35.4, 37.8], "r²SCAN": [24.6, 38.9, 58.8], "PBEsol": [24.7, 37.2, 39.3], "LDA": [23.8, 33.3, 34.9], "HSE06": [23.6, 35.2, 36.5]}, "mean_optical_permittivity": {"r²SCAN+rVV10": 4.81, "r²SCAN": 4.79, "PBEsol": 5.24, "LDA": 5.25, "HSE06": 4.48}, "Hill_bulk_and_shear_moduli_GPa": {"r²SCAN+rVV10": [203, 79]}, "gap_eV": {"r²SCAN+rVV10": 4.45, "r²SCAN": 4.47, "PBEsol": 3.91, "LDA": 3.86, "HSE06": 5.64}, "lattice_constants_A": {"r²SCAN+rVV10": [5.102, 5.137, 5.104], "r²SCAN": [5.113, 5.157, 5.118], "PBEsol": [5.095, 5.124, 5.098], "LDA": [5.053, 5.072, 5.053], "HSE06": [5.107, 5.142, 5.111]}, "share_of_Hf_and_Zr_with_eight_bonds_of_those_that_vacancies_allow": {"r²SCAN+rVV10": 0.76, "r²SCAN": 0.76, "PBEsol": 0.76, "LDA": 0.81, "HSE06": 0.76}, "what_explains_them_in_r²SCAN+rVV10": {"volume_per_cation_site_A3": 33.44, "density_g_per_cm3": 8.447, "by_element": {"Tm": {"coordination": 7.7, "bond_A": 2.305, "bader_charge_e": 2.23, "mean_born_charge_e": 3.96, "shift_against_O_pm_per_MV_per_cm": 0.89}, "Hf": {"coordination": 6.9, "bond_A": 2.145, "bader_charge_e": 2.74, "mean_born_charge_e": 5.26, "shift_against_O_pm_per_MV_per_cm": 1.36}, "Zr": {"coordination": 6.8, "bond_A": 2.155, "bader_charge_e": 2.69, "mean_born_charge_e": 5.34, "shift_against_O_pm_per_MV_per_cm": 1.16}, "O": {"coordination": 3.5, "bond_A": 2.166, "bader_charge_e": -1.37, "mean_born_charge_e": -2.65}}, "largest_shear_stress_that_the_held_shape_leaves_GPa": 0.4, "anions'_mean_tetragonal_shift_along_a_b_c_A": [0.04, 0.16, 0.03], "vacancies'_and_guest_anions'_sites": [{"what": "anion vacancy", "bonded_sites": ["Hf", "Zr", "Zr", "Zr"], "nearest_dopant_A": 4.0, "nearest_vacancy_A": 5.7}, {"what": "anion vacancy", "bonded_sites": ["Hf", "Hf", "Zr", "Zr"], "nearest_dopant_A": 4.0, "nearest_vacancy_A": 5.7}], "effective_polar_frequency_per_cm": 245, "ions'_part_of_the_permittivity_33": {"linear": 30.9, "between fields of ±1 MV/cm": 31.3}}}, "monoclinic (P2₁/c)": {"mean_static_permittivity": {"r²SCAN+rVV10": 18.0, "r²SCAN": 18.4, "PBEsol": 18.8, "LDA": 17.9, "HSE06": 17.7}, "static_permittivity's_principal_values": {"r²SCAN+rVV10": [15.5, 18.4, 20.0], "r²SCAN": [15.9, 18.8, 20.4], "PBEsol": [16.2, 19.2, 21.0], "LDA": [15.4, 18.2, 20.0], "HSE06": [15.5, 18.0, 19.6]}, "mean_optical_permittivity": {"r²SCAN+rVV10": 4.59, "r²SCAN": 4.56, "PBEsol": 4.96, "LDA": 4.98, "HSE06": 4.26}, "Hill_bulk_and_shear_moduli_GPa": {"r²SCAN+rVV10": [185, 90]}, "gap_eV": {"r²SCAN+rVV10": 4.02, "r²SCAN": 4.06, "PBEsol": 3.56, "LDA": 3.52, "HSE06": 5.18}, "lattice_constants_A": {"r²SCAN+rVV10": [5.306, 5.154, 5.212], "r²SCAN": [5.332, 5.174, 5.217], "PBEsol": [5.308, 5.155, 5.204], "LDA": [5.258, 5.112, 5.164], "HSE06": [5.331, 5.178, 5.205]}, "what_explains_them_in_r²SCAN+rVV10": {"angles_deg": [90.0, 90.0, 99.0], "volume_per_cation_site_A3": 35.2, "density_g_per_cm3": 8.026, "by_element": {"Tm": {"coordination": 6.6, "bond_A": 2.256, "bader_charge_e": 2.21, "mean_born_charge_e": 3.88, "shift_against_O_pm_per_MV_per_cm": 0.52}, "Hf": {"coordination": 6.5, "bond_A": 2.118, "bader_charge_e": 2.71, "mean_born_charge_e": 5.11, "shift_against_O_pm_per_MV_per_cm": 0.53}, "Zr": {"coordination": 6.6, "bond_A": 2.136, "bader_charge_e": 2.68, "mean_born_charge_e": 5.18, "shift_against_O_pm_per_MV_per_cm": 0.55}, "O": {"coordination": 3.4, "bond_A": 2.139, "bader_charge_e": -1.36, "mean_born_charge_e": -2.57}}, "largest_shear_stress_that_the_held_shape_leaves_GPa": 0.5, "vacancies'_and_guest_anions'_sites": [{"what": "anion vacancy", "bonded_sites": ["Hf", "Tm", "Zr"], "nearest_dopant_A": 2.1, "nearest_vacancy_A": 5.5}, {"what": "anion vacancy", "bonded_sites": ["Hf", "Hf", "Zr"], "nearest_dopant_A": 3.6, "nearest_vacancy_A": 5.5}], "effective_polar_frequency_per_cm": 338, "ions'_part_of_the_permittivity_33": {"linear": 13.8, "between fields of ±1 MV/cm": 13.8}}}}, "changes": {"from": "Hf0.5Zr0.5O2, stress-free", "the polar phase's mean static permittivity": {"r²SCAN+rVV10": 1.2, "r²SCAN": 1.0, "PBEsol": 1.5, "LDA": 2.2, "HSE06": 1.3, "methods_agree_on_the_sign": "yes"}, "the polar phase's e33, in C/m²": {"r²SCAN+rVV10": 0.83, "r²SCAN": 0.85, "PBEsol": 0.85, "LDA": 0.87, "HSE06": 0.93, "methods_agree_on_the_sign": "yes"}, "the polar phase's d33 with its plane clamped, in pm/V": {"r²SCAN+rVV10": 2.25, "r²SCAN": 2.3, "PBEsol": 2.41, "LDA": 2.44, "HSE06": 2.46, "methods_agree_on_the_sign": "yes"}, "the tetragonal phase's mean static permittivity": {"r²SCAN+rVV10": -28.2, "r²SCAN": -36.5, "PBEsol": -29.7, "LDA": -15.5, "HSE06": -31.1, "methods_agree_on_the_sign": "yes"}, "the monoclinic phase's mean static permittivity": {"r²SCAN+rVV10": -0.5, "r²SCAN": -0.4, "PBEsol": -0.6, "LDA": -0.6, "HSE06": -0.4, "methods_agree_on_the_sign": "yes"}}, "r²SCAN+rVV10_structure_of_the_polar_phase": {"cell_A": [[10.498, 0.0, 0.0], [0.0, 10.145, 0.0], [0.0, 0.0, 10.237]], "fractional_positions": {"Tm": "0.9851 0.9951 0.0016; 0.7626 0.4804 0.7287; 0.4980 0.4876 0.5001; 0.5140 0.2569 0.2496", "Hf": "0.9830 0.9897 0.5068; 0.0183 0.7584 0.2499; 0.9921 0.4948 0.4945; 0.0164 0.2581 0.7518; 0.7347 0.7555 0.5021; 0.7597 0.2530 0.4844; 0.4956 0.7636 0.7419; 0.5110 0.7518 0.2428; 0.4827 0.4929 0.0070; 0.5088 0.2641 0.7672; 0.2607 0.9916 0.2467; 0.2328 0.7584 0.9994; 0.2306 0.7565 0.5024; 0.2315 0.2638 0.0057", "Zr": "0.0145 0.7567 0.7551; 0.9808 0.4936 0.9971; 0.0194 0.2600 0.2493; 0.7641 0.9896 0.7520; 0.7626 0.9914 0.2612; 0.7410 0.7684 0.0172; 0.7669 0.4922 0.2504; 0.7361 0.2599 0.0000; 0.4821 0.9932 0.9988; 0.4795 0.9815 0.4797; 0.2604 0.9968 0.7497; 0.2690 0.4931 0.7508; 0.2670 0.4910 0.2533; 0.2388 0.2602 0.5033", "O": "0.8589 0.8538 0.8783; 0.8807 0.8498 0.6277; 0.8649 0.8580 0.3824; 0.8775 0.8551 0.1381; 0.9152 0.5992 0.8235; 0.8257 0.5863 0.5477; 0.9375 0.5918 0.3141; 0.8144 0.5942 0.0689; 0.8693 0.3482 0.8715; 0.8965 0.3538 0.6154; 0.8775 0.3602 0.3686; 0.8849 0.3613 0.1221; 0.9279 0.0928 0.8154; 0.8166 0.0876 0.5810; 0.9183 0.1051 0.3437; 0.8132 0.1038 0.0976; 0.6134 0.8585 0.8717; 0.6242 0.9019 0.6190; 0.6115 0.8722 0.3725; 0.6318 0.9010 0.1270; 0.6064 0.6400 0.6290; 0.6776 0.6512 0.3318; 0.5732 0.6592 0.0722; 0.6116 0.4000 0.8727; 0.6342 0.3269 0.6192; 0.6393 0.3850 0.3732; 0.6354 0.3974 0.1195; 0.6735 0.1485 0.8261; 0.6554 0.1243 0.3731; 0.5667 0.1589 0.0607; 0.3582 0.8600 0.8707; 0.3780 0.8598 0.6177; 0.3618 0.8504 0.3727; 0.3838 0.8558 0.1216; 0.4380 0.5987 0.8345; 0.3309 0.6070 0.5868; 0.4327 0.5904 0.3169; 0.3193 0.5968 0.0755; 0.3664 0.3599 0.8807; 0.3867 0.3556 0.6357; 0.3654 0.3567 0.3802; 0.3763 0.3605 0.1239; 0.4324 0.0885 0.8201; 0.3445 0.1031 0.5742; 0.4240 0.0773 0.3157; 0.3163 0.0915 0.0702; 0.1174 0.8901 0.8705; 0.1330 0.8944 0.6226; 0.1114 0.8964 0.3753; 0.1372 0.8868 0.1272; 0.1786 0.6535 0.8271; 0.0717 0.6568 0.5771; 0.1810 0.6579 0.3293; 0.0646 0.6622 0.0704; 0.1157 0.3937 0.8753; 0.1395 0.3960 0.6245; 0.1207 0.3925 0.3749; 0.1321 0.4014 0.1257; 0.1822 0.1605 0.8279; 0.0772 0.1516 0.5798; 0.1800 0.1554 0.3265; 0.0740 0.1668 0.0809"}}, "notes_on_the_results": {"doubts": ["The methods disagree widely on the polar phase's e33, in C/m²: from -0.74 to -0.42.", "In r²SCAN+rVV10, r²SCAN, PBEsol and HSE06 the tetragonal cell has distorted with the cell's own period, and only 76% of the Hf and Zr that could have eight bonds keep them. That can halve its permittivity."]}, "run_times": ["one phase's search with PET-MAD, and its r²SCAN+rVV10 relaxations in our DFT code, 6 runs (94 atoms): 1,335 to 6,434 s each on 4 vCPUs (AMD EPYC).", "r²SCAN+rVV10 relaxations and responses to fields and strains, for 3 phases, in our DFT code (94 atoms): 4,065 s on 16 vCPUs (AMD EPYC).", "the phases relaxed again in r²SCAN, in our DFT code, with steps from PET-MAD (94 atoms): 353 s on 8 vCPUs (Intel Xeon).", "r²SCAN relaxations and responses to fields and strains, for 3 phases, in our DFT code (94 atoms): 3,028 s on 16 vCPUs (Intel Xeon).", "the phases relaxed again in PBEsol, in our DFT code, with steps from PET-MAD (94 atoms): 128 s on 8 vCPUs (Intel Xeon).", "PBEsol relaxations and responses to fields and strains, for 3 phases, in our DFT code (94 atoms): 1,339 s on 16 vCPUs (AMD EPYC).", "the phases relaxed again in LDA, in our DFT code, with steps from PET-MAD (94 atoms): 134 s on 8 vCPUs (Intel Xeon).", "LDA relaxations and responses to fields and strains, for 3 phases, in our DFT code (94 atoms): 1,460 s on 16 vCPUs (Intel Xeon).", "HSE06 relaxations and responses to fields and strains, for 3 phases, in our DFT code (94 atoms): 485 s on one H100."]}